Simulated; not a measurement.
{"formula": "Ag4HgGe2S7", "space_group": "Cc", "property": "point defect", "of": {"defect": "Ag vacancy", "site": ["Ag", "4a", 0.2144, 0.3136, 0.0716]}, "method": {"name": "HSE06 supercell at one k-point, with the atoms held where r²SCAN left them after a search in PBEsol, and corrected for its size", "program": "VASP 6.6.1, with our DFT code for the band gap and the permittivities, and pydefect 0.10.1 for the correction", "known_error": "This sort of defect wasn't checked systematically, but donors' levels deeper than 0.1 eV were 0.3 eV from measured ones on average, and anion vacancies' 0.5 eV."}, "notes": ["Only the nearest neighbours are listed, so longer bonds may be left out.", "The remaining notes are on the crystal's structure and ground state.", "r²SCAN puts Cu's and Ag's filled d levels too high, so such a compound's gap is typically 0.6 to 1.1 eV too narrow, and can close."], "values": {"host_band_gap_eV": 1.62, "stable_charges": [1, -1], "transition_levels": [{"charges": "+1/-1", "above_valence_band_eV": 0.49, "below_conduction_band_eV": 1.13}]}, "structure": {"cell": {"a": 17.621, "b": 6.818, "c": 10.585, "beta": 92.79}, "sites": [["Ag", "4a", 0, 0.1067, 0], ["Ag", "4a", 0.0644, 0.2815, 0.3645], ["Ag", "4a", 0.2144, 0.3136, 0.0716], ["Ag", "4a", 0.2775, 0.1711, 0.4555], ["Hg", "4a", 0.4293, 0.1648, 0.186], ["Ge", "4a", 0.1385, 0.179, 0.7119], ["Ge", "4a", 0.3487, 0.3291, 0.7844], ["S", "4a", 0.0495, 0.3299, 0.8215], ["S", "4a", 0.1074, 0.1254, 0.1683], ["S", "4a", 0.1638, 0.3384, 0.5404], ["S", "4a", 0.2439, 0.1703, 0.8556], ["S", "4a", 0.3147, 0.3594, 0.2522], ["S", "4a", 0.3902, 0.1855, 0.6122], ["S", "4a", 0.4342, 0.2882, 0.9418]], "relaxed_in": "r²SCAN", "starting_structure": "a calculated one from the Materials Project"}, "ground_state": {"method": "r²SCAN", "program": "our DFT code", "energy_above_hull_meV_per_atom": 3, "magnetic_order": "none"}, "notes_on_the_results": {"notes": ["Charges from +1 to −1 were calculated, in a supercell of 84 atoms whose images lie 10.6 Å apart. There, at one mean-value k-point, away from Γ, VASP relaxed ten defect structures with PBEsol, and then, with r²SCAN, the best at each charge that the defect held. A relaxation stops, often at its first step in the second functional, once it is predicted to gain under 4 meV more in the first or 8 meV in the second, and that gain is counted. One that runs out of steps may have up to 50 meV left. The size correction (after Kumagai and Oba) uses a static permittivity of 11.6 to 14.5 by axis. Of three sites it is on the one that is lowest at a charge of −1, by 0.07 and 0.08 eV in PBEsol. Its other charges were started only there, and on another site its levels may differ. Of the four sites that Ag has, only three were calculated.", "VASP then ran HSE06 on two of the defect's structures and on the perfect cell, with the atoms held. Those are the states that were stable in r²SCAN or might become so, and the hybrid hasn't tested any other charge. The valence-band top is the perfect cell's highest level, moved by r²SCAN's step from its k-point to the true top, and the gap of 1.6 eV is HSE06's by our DFT code. These values leave out spin–orbit coupling, which hardly changes the ground state's gap.", "As the Fermi level rises through the gap, the defect's charge goes from +1 to −1. (+1/−1) lies 0.49 eV above the valence-band top and 1.13 eV below the conduction-band bottom. It takes more than one electron at once (negative U), and there the charge 0 lies 0.40 eV higher by a hydrogen-like estimate.", "Counting from the valence-band top, the study from r²SCAN's energies, in the same gap, has (+1/−1) at 0.40 eV.", "At a charge of −1, its 4 nearest S (at first 2.54 to 2.56 Å away) move about 0.15 Å inwards. At a charge of +1, one S atom nearby moves 1.0 Å, and then has 1 S at 2.07 Å and 1 Ge at 2.27 Å, while one other S atom moves 0.9 Å towards the site."]}, "run_times": {"this_property": ["Our DFT code, HSE06 single point with band energies (28 atoms, 30 k-points, bands at 3 k-points): 9.1 min on 32 vCPUs (AMD EPYC).", "Our DFT code, r²SCAN single point with band energies (28 atoms, 30 k-points, bands at 4 k-points): 18 s on 16 vCPUs (AMD EPYC).", "Our DFT code, r²SCAN DFPT Γ-point phonons, permittivity and Born charges with their ground state (28 atoms, 45 k-points, 144-point k-mesh for the density and further k-points of its own for the field's response): 14 min on 16 vCPUs (AMD EPYC).", "Our DFT code, r²SCAN DFPT Γ-point phonons with their ground state (28 atoms, 162 k-points): 23 min on 16 vCPUs (AMD EPYC).", "pydefect, finite-size charge corrections, 11 runs: 2 to 4 s each on 4 vCPUs (AMD EPYC), summing to 28 s.", "Its runs, timed or not, include those on the perfect crystal, and the semilocal search for the defect's structures."]}}